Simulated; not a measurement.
{"formula": "CuNbTe2", "space_group": "P2_1/m", "property": "Raman spectrum", "method": {"name": "harmonic modes at Γ, from force constants by perturbation theory in r²SCAN", "program": "The DFT code, with our own scripts for the modes and their symmetries", "known_error": "In our tests on 8 metals, half of 23 measured Raman lines were met within 2.1%, but three were 13 to 15% off."}, "notes": ["Only a few kinds of bond are examined in naming a mode's motion, so it may also stretch others.", "The lines' areas aren't calculated.", "The k-points can move a metal's low modes far: in our tests a denser mesh raised one by half in one metal, and made a large imaginary one real in another.", "The values leave out spin–orbit coupling."], "caution": "Some of these results are doubtful; see the notes after them.", "structure": {"cell": {"a": 6.784, "b": 3.851, "c": 7.32, "beta": 108.41}, "sites": [["Cu", "2e", 0.1032, 0.25, 0.092], ["Nb", "2e", 0.3262, 0.25, 0.5059], ["Te", "2e", 0.506, 0.25, 0.2134], ["Te", "2e", 0.9941, 0.25, 0.7088]], "relaxed_in": "r²SCAN", "starting_structure": "a calculated one from the Materials Project"}, "values": {"lines_allowed_by_symmetry": 12, "strongest_line_cm-1": null, "strongest_line_percent_of_area": null, "strongest_line_efficiency_1e-9_per_cm_per_sr": null, "total_efficiency_1e-9_per_cm_per_sr": null, "lines": [{"frequency_cm-1": 70, "symmetry": "Bg", "kinetic_energy_and_motion": "Te 61%, Nb 39%"}, {"frequency_cm-1": 72, "symmetry": "Ag", "kinetic_energy_and_motion": "Te 57%, Cu 36%"}, {"frequency_cm-1": 106, "symmetry": "Ag", "kinetic_energy_and_motion": "Te 90%"}, {"frequency_cm-1": 111, "symmetry": "Bg", "kinetic_energy_and_motion": "Te 86%"}, {"frequency_cm-1": 135, "symmetry": "Ag", "kinetic_energy_and_motion": "Cu 54%, Te 40%; stretches Cu–Te"}, {"frequency_cm-1": 149, "symmetry": "Ag", "kinetic_energy_and_motion": "Te 79%"}, {"frequency_cm-1": 150, "symmetry": "Ag", "kinetic_energy_and_motion": "Te 91%; stretches Cu–Te"}, {"frequency_cm-1": 171, "symmetry": "Bg", "kinetic_energy_and_motion": "Nb 59%, Te 36%"}, {"frequency_cm-1": 184, "symmetry": "Ag", "kinetic_energy_and_motion": "Cu 86%; stretches Cu–Te"}, {"frequency_cm-1": 187, "symmetry": "Bg", "kinetic_energy_and_motion": "Cu 81%, Te 17%; stretches Cu–Te"}, {"frequency_cm-1": 223, "symmetry": "Ag", "kinetic_energy_and_motion": "Nb 77%, Te 22%"}, {"frequency_cm-1": 235, "symmetry": "Ag", "kinetic_energy_and_motion": "Nb 82%"}], "optical_modes_by_where_symmetry_allows_them": {"Raman": "8Ag + 4Bg", "infrared": "3Au + 6Bu"}}, "ground_state": {"method": "r²SCAN", "program": "dft", "energy_above_hull_meV_per_atom": 24, "magnetic_order": "none"}, "notes_on_the_results": {"notes": ["In r²SCAN the crystal has no gap, so any laser would be in resonance.", "A separate calculation of its harmonic spectrum, by frozen waves, found no imaginary mode at its own wavevectors."]}, "run_times": {"this_property": ["r²SCAN DFPT Γ-point phonons with their ground state (8 atoms, 490 k-points): 34 min on 16 vCPUs (Intel Xeon)."]}}